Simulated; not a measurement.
{"formula": "Cd2TeSe", "space_group": "P3m1", "property": "lattice thermal conductivity", "of": {"temperature_K": 600}, "method": {"name": "the phonons' Boltzmann equation with three-phonon, four-phonon and isotope scattering, and wave-like tunnelling between branches, on forces from r²SCAN+rVV10", "program": "The DFT code, phono3py 4.13 and FourPhonon 1.3, with our own scripts for the force constants", "known_error": "In our tests near 300 K, some in PBEsol, crystals that were too anharmonic for this method or had imaginary modes came out at 0.3 to 4 times the measured value."}, "notes": ["Te and Se are ordered here on sites with like surroundings, over which a real sample may mix them at random. The conductivity is the ordered model's. Scattering by disorder is left out, so the disordered alloy's may be several times lower, above all where it mixes unlike masses.", "An element's sites are numbered in the order in which the structure lists them.", "Wavevectors q are in the reciprocal axes of the conventional cell.", "The values leave out spin–orbit coupling.", "The remaining notes are on the crystal's structure and ground state.", "Without spin–orbit coupling, a narrow gap in r²SCAN+rVV10 of a compound of Sb, Te, Hg or Tl can be too wide as well as too narrow.", "With spin–orbit coupling a gap in r²SCAN+rVV10 is usually too narrow, so it needn't be nearer the real one than the gap without."], "caution": "Some of these results are doubtful; see the notes after them.", "values": {"conductivity_W_per_m_K": null}, "structure": {"cell": {"a": 4.459, "c": 7.303}, "sites": [["Cd", "1a", 0, 0, 0], ["Cd", "1b", "1/3", "2/3", 0.4678], ["Te", "1a", 0, 0, 0.613], ["Se", "1b", "1/3", "2/3", 0.1059]], "relaxed_in": "r²SCAN+rVV10", "starting_structure": "a calculated one from the Materials Project"}, "ground_state": {"method": "r²SCAN+rVV10", "program": "dft", "energy_above_hull_meV_per_atom": 21, "magnetic_order": "none"}, "notes_on_the_results": {"notes": ["The conductivity isn't settled, since in displacements as large as thermal motion's at 600 K the cubic forces are 34.8% of the harmonic ones, and we trust force constants of the lattice at rest only up to 30%. The fitted force constants give no imaginary phonon.", "Its phonons' widths are on average 8.4% of their frequencies, where we trust this perturbation theory only up to 8%. Without four-phonon scattering, whose calculated rates are unsure once they are so high, the mean width would be 5.1%. The solution itself came to 1.38 W/(m K), as a mean over directions. That and the figures below may be far off, and count as no values. In our tests, crystals that were too anharmonic mostly came out at 0.4 to 0.9 times their measured conductivities, but CuI at 4 times. The force constants were fitted to the forces in 150 randomly displaced supercells, with Born charges found by perturbation theory with r²SCAN.", "By direction, the solution came to 1.41 W/(m K) in the plane of a and b, and 1.32 along c.", "The heat capacity is 1.31 MJ/(m³ K). In displacements as large as classical thermal motion's, the cubic forces are 35% of the harmonic ones. The strongest bonds set that figure, which says little of a loosely held atom. Over all the modes, most of which carry little heat, the phonons' widths are on average 8.4% of their frequencies, and would be 5.1% without four-phonon scattering. Four-phonon collisions make 45% of the scattering of those that carry the heat.", "Half of the heat is carried by phonons below 24 cm⁻¹, and nine tenths below 73, in a spectrum that reaches 196 and whose widest gap runs from 124 to 139. Half is carried by free paths of over 27 nm, in modes that hold 0.95% of the heat capacity. Half is carried by phonons that are faster than 1.5 km/s, and half by those that live longer than 15 ps. These medians follow whichever modes still carry the heat, so more scattering can raise them.", "By frequency, in steps of 10 cm⁻¹ from zero, the shares of the heat are 11, 31, 16, 13, 11, 4, 2, 2, 2 and 3%, with 3% above 100. By branch, counted from the lowest at each wavevector, the first 6 carry 24, 33, 14, 5, 21 and 2%, and the other 6 together 1%.", "These are the 8 modes with the largest shares of the heat on this mesh of 3,971 wavevectors, each with its number of equivalent wavevectors, its frequency, speed and lifetime, and their joint share: branch 3 at q = (1/19, 0, 0), ×6, 16 cm⁻¹, 3.4 km/s, 64 ps, 5.2%; branch 2 at q = (1/19, 0, 0), ×6, 7 cm⁻¹, 1.6 km/s, 170 ps, 3.3%; branch 2 at q = (1/19, 0, 1/11), ×6, 11 cm⁻¹, 1.8 km/s, 120 ps, 2.5%; branch 1 at q = (1/19, 0, 0), ×6, 7 cm⁻¹, 1.4 km/s, 160 ps, 2.4%; branch 2 at q = (0, 1/19, 1/11), ×6, 10 cm⁻¹, 1.9 km/s, 84 ps, 2.0%; branch 2 at q = (1/19, 1/19, 1/11), ×12, 14 cm⁻¹, 1.5 km/s, 80 ps, 1.8%; branch 1 at q = (1/19, 0, 1/11), ×6, 9 cm⁻¹, 1.5 km/s, 130 ps, 1.8%; branch 3 at q = (0, 0, 1/11), ×2, 15 cm⁻¹, 3.7 km/s, 44 ps, 1.4%. The modes nearest Γ also stand for the longer waves that the mesh misses, so their shares, and those of the lowest frequencies, depend on the mesh. The four-phonon rates are sampled at random, so the lifetime and share of a mode that is scattered mostly that way can be far off.", "It would be 104% higher without four-phonon scattering, the same with one isotope of each element, and 1% lower by relaxation times, which treat every collision as resisting the flow. The rise without four-phonon scattering is more than those collisions' share suggests, partly since it rests on modes with little other scattering, which are sampled coarsely. Tunnelling between modes gives 8% of it, or 0.11 W/(m K), which is left out of the shares of the heat above. Our own correction for the longest sound waves, which phono3py's mesh samples poorly, gives 10% of the conductivity. In grains of 100 nm, whose walls scatter every phonon, it is 0.98 W/(m K), or 71% as much. Of the heat in those grains, tunnelling aside, half is carried below 33 cm⁻¹ and nine tenths below 88, and the lowest three branches carry 61%. With the bulk crystal's tunnelling, the conductivity within such a grain is 1.02 W/(m K) along a, 1.02 along b and 0.91 along c. Tunnelling isn't calculated again for the mean values without four-phonon scattering, with one isotope of each element and in grains, but is held at 0.11 W/(m K).", "By the fitted force constants, the lowest optical mode at Γ is 28 cm⁻¹, moving the atoms mostly perpendicular to c, with 60% of its kinetic energy on Cd (36% on Cd1 and 23% on Cd2), 21% on Te and 19% on Se; and the lowest mode of the waves that double the cell, at A, is 22 cm⁻¹, moving the atoms mostly perpendicular to c, with 51% of its kinetic energy on Cd (43% on Cd2) and 43% on Te. Under 40 cm⁻¹ the fit can be off by tens of cm⁻¹, and can hide a weak instability.", "At 600 K its phonons are strongly damped. Heat then also shifts their frequencies, which is left out, and can change the value by a third or more.", "A separate calculation of its harmonic spectrum, by frozen waves, found no imaginary mode at its own wavevectors.", "The remaining notes are on the crystal's structure and ground state.", "Another structure of this formula, one from the Materials Project in space group P-4m2, lies 6 meV per atom below the crystal."]}, "run_times": {"this_property": ["Drawing of randomly displaced supercells: 1 s on 4 vCPUs (AMD EPYC).", "r²SCAN+rVV10 single point, 82 runs: from 10 s (20 atoms, 16 k-points) to 29 s (32 atoms, 18 k-points) on 16 vCPUs (AMD EPYC), summing to 24 min.", "r²SCAN+rVV10 single point, 72 runs: from 15 s (16 atoms, 2×2×2 k-mesh) to 39 s (20 atoms, 12 k-points) on 4 vCPUs (AMD EPYC), summing to 34 min.", "r²SCAN DFPT permittivity and Born charges with their ground state (4 atoms, 375 k-points, further k-points of its own for the field's response): 22 s on 16 vCPUs (AMD EPYC).", "phono3py and FourPhonon, phonon Boltzmann transport with three-phonon scattering and randomly sampled four-phonon processes, after a fit of force constants to given forces (4 atoms, 3,971 three-phonon q-points): 5.8 min on 16 vCPUs (Intel Xeon).", "Together these used 10 vCPU-hours."]}}